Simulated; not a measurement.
{"formula": "GdCuIn", "space_group": "P-62m", "property": "Bader charges", "method": {"name": "r²SCAN, with Bader's analysis of the density", "program": "our DFT code", "known_error": "In our tests on over 100 crystals, our DFT code's and VASP's mean charges of an element differed by 0.01 e in the median, and by about 0.3 e at most, in perchlorates, where our DFT code's match a calculation with all the electrons."}, "notes": ["Sites are numbered by element in the order of the structure's list, and are given only where an element's atoms differ by 0.05 e or more.", "A Bader charge is not an oxidation state: in a salt it's usually smaller, and in an alloy it also counts how the atoms share the space.", "Our own script averages the atoms' charges, and gives any maximum of the density on a bond between two like atoms of a non-metal or metalloid to those atoms.", "Electrons between the atoms, as in an electride, count as an atom's unless the density has a maximum there.", "The remaining notes are on the crystal's structure and ground state.", "r²SCAN can choose the wrong magnetic order in a metal."], "values": {"mean_charges_e": {"Gd": 1.41, "Cu": -0.94, "In": -0.46}, "charges_of_unlike_sites_e": {"Cu1": -0.73, "Cu2": -1.05}, "mean_basin_volumes_Å3": {"Gd": 19.2, "Cu": 20.1, "In": 24.6}}, "structure": {"cell": {"a": 7.242, "c": 4.227}, "sites": [["Gd", "3f", 0.4136, 0, 0], ["Cu", "1a", 0, 0, 0], ["Cu", "2d", "1/3", "2/3", 0.5], ["In", "3g", 0.7511, 0, 0.5]], "relaxed_in": "r²SCAN", "starting_structure": "a calculated one from the Open Quantum Materials Database"}, "ground_state": {"method": "r²SCAN", "program": "our DFT code", "energy_above_hull_meV_per_atom": 0, "magnetic_order": "ferromagnetic"}, "run_times": {"this_property": ["Our DFT code, r²SCAN single point with Bader charges (9 atoms, 576 k-points, spin-polarised): 3.0 min on 4 vCPUs (AMD EPYC)."]}}